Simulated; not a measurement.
{"series": "Guests in place of Mo at the coincidence interface of tetragonal MoSi2(110) with hcp Co(0001)", "what_changes": "the guest", "about": "These values are gathered from the members' own records, and the series may have further members that aren't given here. A pair of members is compared in the methods that have both. The methods disagree on it if two put it in opposite orders, each by more than any stated margin, and it's otherwise too close to tell if one is within that margin. Signs are counted likewise. A percentage is null where the mean size is within the margin. Agreement between methods doesn't show that they're right.", "quantities": [{"quantity": "segregation energy, in eV: the guest's lowest form at the interface less its lowest in the bulk, so negative where it's bound", "methods_and_checks": ["A guest is kept to its named sort of site, in the bulk too, though it may prefer another. In our tests on 6 cases at interfaces, twice the area moved the lowest segregation energy by 0.04 eV on average (8% of the mean size, and at most 0.11 eV), and the change in the work of separation by 0.07 eV on average (8% of the mean size, and at most 0.18 eV). Harder searches on other potentials found a form over 0.05 eV lower, in the bulk or at the interface, in none of 20 random cases, and on the faces in 4 of 20. None of those tests had a compound wire or SiO2. The perfect crystal's energy, from which a segregation energy counts, is corrected to a cell of 432 sites, by a method's own change there, or else by that of r²SCAN (or RPBE, for RPBE+D4). In MoSi2 and WSi2 a defect's energy can converge slowly with the cell's size. So a weak binding's sign may differ at a lower coverage. Too few measurements could be compared to pass or fail our segregation energies at interfaces. Against the only one, a loosely measured enthalpy at Al's interface with Al₂O₃, r²SCAN bound the guest too weakly, by 57% of the measured size."], "members": [{"member": "Si in place of Mo"}, {"member": "S in place of Mo"}, {"member": "Cl in place of Mo"}]}, {"quantity": "change in the ideal work of separation, in eV for each guest, when the interface is parted into two free faces, with the guest on the face of the wire", "methods_and_checks": ["A guest is kept to its named sort of site, in the bulk too, though it may prefer another. In our tests on 6 cases at interfaces, twice the area moved the lowest segregation energy by 0.04 eV on average (8% of the mean size, and at most 0.11 eV), and the change in the work of separation by 0.07 eV on average (8% of the mean size, and at most 0.18 eV). Harder searches on other potentials found a form over 0.05 eV lower, in the bulk or at the interface, in none of 20 random cases, and on the faces in 4 of 20. None of those tests had a compound wire or SiO2. This sort missed its lab check, of the sign of a guest's effect on adhesion. With the guest in the lowest form that counted on either face, r²SCAN (in some cases r²SCAN+rVV10) had the right sign in 12 of 13 cases where it lowers a measured adhesion, and in 6 of 11 where it raises one (3 of 11 before we found values on oxides' faces unsound, and stopped counting them). With the guest kept on the wire's face those were 9 of 13 and 9 of 11. Most of the measurements are loose, and a bare face can be far more reactive than a real one."], "members": [{"member": "Si in place of Mo"}, {"member": "S in place of Mo"}, {"member": "Cl in place of Mo"}]}, {"quantity": "change in the ideal work of separation, in eV for each guest, when the interface is parted into two free faces, with the guest on the face of the other material", "methods_and_checks": ["A guest is kept to its named sort of site, in the bulk too, though it may prefer another. In our tests on 6 cases at interfaces, twice the area moved the lowest segregation energy by 0.04 eV on average (8% of the mean size, and at most 0.11 eV), and the change in the work of separation by 0.07 eV on average (8% of the mean size, and at most 0.18 eV). Harder searches on other potentials found a form over 0.05 eV lower, in the bulk or at the interface, in none of 20 random cases, and on the faces in 4 of 20. None of those tests had a compound wire or SiO2. This sort missed its lab check, of the sign of a guest's effect on adhesion. With the guest in the lowest form that counted on either face, r²SCAN (in some cases r²SCAN+rVV10) had the right sign in 12 of 13 cases where it lowers a measured adhesion, and in 6 of 11 where it raises one (3 of 11 before we found values on oxides' faces unsound, and stopped counting them). With the guest kept on the wire's face those were 9 of 13 and 9 of 11. Most of the measurements are loose, and a bare face can be far more reactive than a real one."], "members": [{"member": "Si in place of Mo"}, {"member": "S in place of Mo"}]}]}